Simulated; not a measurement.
{"formula": "SrWO4", "space_group": "I4_1/a", "property": "relaxed structure and ground state", "method": {"name": "vdW-DF2", "program": "VASP 6.6.1", "in_general": "The crystal is relaxed with density functional theory in VASP, a plane-wave PAW code, using vdW-DF2, a nonlocal van der Waals functional, with spin. DFT starts from a learned potential's guess (PET-MAD or PET-OMat) where that lies near the starting structure, and from the starting structure too where the guess goes far. A few collinear magnetic orders are tried wherever a moment survives, and the relaxation keeps the starting symmetry unless such an order lowers it. All this is at 0 K, for perfectly ordered crystals, without zero-point energy, spin–orbit coupling or a Hubbard U. VASP gives the energies, forces and stresses, and our own optimiser moves the atoms and the cell, with the stress corrected for the finite cutoff."}, "values": {"volume_Å3_per_atom": 15.72, "density_g_per_cm3": 5.9, "formation_energy_eV_per_atom": -3.073, "band_gap_eV": 4.23, "least_direct_gap_eV": 4.23, "magnetic_order": "none"}, "structure": {"origin_choice": 2, "cell": {"a": 5.539, "c": 12.3}, "sites": [["Sr", "4a", 0, 0.25, 0.125], ["W", "4b", 0, 0.25, 0.625], ["O", "16f", 0.1373, 0.0121, 0.7063]], "relaxed_in": "vdW-DF2", "starting_structure": "a calculated one from the Materials Project", "before_relaxation": {"space_group": "I4_1/a", "origin_choice": 2, "cell": {"a": 5.44, "c": 11.94}, "sites": [["Sr", "4a", 0, 0.25, 0.125], ["W", "4b", 0, 0.25, 0.625], ["O", "16f", 0.1422, 0.0144, 0.708]]}}, "notes_on_the_results": {"notes": ["Relaxed SrWO₄: space group I4_1/a, 12 atoms in the primitive cell, 15.72 Å³ per atom, 5.90 g/cm³", "Neighbours: Sr has 8 O (4 at 2.64 and 4 at 2.67 Å) [SrO₈ triangular dodecahedron]. W has 4 O at 1.82 Å [WO₄ tetrahedron]. O has 1 W at 1.82 Å and 2 Sr at 2.64 and 2.67 Å. The shortest Sr–W distance is 3.92 Å.", "Formation energy: −3.073 eV per atom, from fcc Sr (space group Fm-3m), bcc W (space group Im-3m) and O₂ molecules.", "Magnetism: no moments survive from a start with parallel spins.", "Band gap (vdW-DF2): 4.23 eV, direct, at Γ."]}, "run_times": {"this_calculation": ["VASP, vdW-DF2 single point, 2 runs (12 atoms): 1.7 min (128 k-points) and 5.7 min (32 k-points, spin-polarised, light settings) on 16 vCPUs (AMD EPYC).", "The learned potential PET-OMat, finite-difference Hessian to precondition DFT's relaxation (12 atoms): 7 s on 4 vCPUs (AMD EPYC).", "VASP, vdW-DF2 relaxation (12 atoms, 32 k-points, 3 steps): 1.7 min on 16 vCPUs (AMD EPYC).", "VASP, vdW-DF2 single point with band energies (12 atoms, 4×4×4 k-mesh, bands at 52 k-points): 2.2 min on 16 vCPUs (AMD EPYC).", "Together these used 3.0 vCPU-hours."]}}